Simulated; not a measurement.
{"formula": "Ca3YZn4", "space_group": "P4/mmm", "property": "Bader charges", "method": {"name": "r²SCAN, with Bader's analysis of the density", "program": "our DFT code", "known_error": "In our tests on over 100 crystals, our DFT code's and VASP's mean charges of an element differed by 0.01 e in the median, and by about 0.3 e at most, in perchlorates, where our DFT code's match a calculation with all the electrons."}, "notes": ["Sites are numbered by element in the order of the structure's list, and are given only where an element's atoms differ by 0.05 e or more.", "A Bader charge is not an oxidation state: in a salt it's usually smaller, and in an alloy it also counts how the atoms share the space.", "Our own script averages the atoms' charges, and gives any maximum of the density on a bond between two like atoms of a non-metal or metalloid to those atoms.", "Electrons between the atoms, as in an electride, count as an atom's unless the density has a maximum there."], "structure": {"cell": {"a": 3.632, "c": 14.506}, "sites": [["Ca", "1a", 0, 0, 0], ["Ca", "2g", 0, 0, 0.2531], ["Y", "1b", 0, 0, 0.5], ["Zn", "2h", 0.5, 0.5, 0.1247], ["Zn", "2h", 0.5, 0.5, 0.3849]], "relaxed_in": "r²SCAN", "starting_structure": "a calculated one from the Alexandria database"}, "values": {"mean_charges_e": {"Ca": 1.29, "Y": 1.48, "Zn": -1.34}, "charges_of_unlike_sites_e": {"Zn1": -1.3, "Zn2": -1.38}, "mean_basin_volumes_Å3": {"Ca": 15.4, "Y": 17.9, "Zn": 31.8}}, "ground_state": {"method": "r²SCAN", "program": "our DFT code", "energy_above_hull_meV_per_atom": 25, "magnetic_order": "none"}, "run_times": {"this_property": ["Our DFT code, r²SCAN single point with Bader charges (8 atoms, 484 k-points): 18 s on 4 vCPUs (AMD EPYC)."]}}